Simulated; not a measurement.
{"material": "amorphous As₁₅Ge₁₄Se₆₆Te₅", "family": "infrared chalcogenide glasses", "design": {"base": "Se", "second": "Te", "second_percent": 5, "third": "As", "third_percent": 15, "fourth": "Ge", "fourth_percent": 14}, "nominal_atomic_percent": {"As": 15.0, "Ge": 14.0, "Se": 66.0, "Te": 5.0}, "method": "One cell of this glass, which learned potentials quenched from the melt and DFT then relaxed. One cell's values scatter about the glass's. The melts were cooled under a load, which was chosen to bring six trial glasses near their measured densities. So fast a quench leaves more disorder than a real glass has, and the composition may really crystallise or unmix. VASP then calculated the cells in r²SCAN+rVV10 at one k-point, without spin. A cell counts as relaxed if no force is over 0.15 eV/Å. A learned potential proposes how the ions follow a strain or a field, and directions in which it slides are pinned. That can leave one cell's modulus a fifth too high. The moduli are Voigt's averages, an upper bound. Neighbours are counted within 0.4 Å of the sum of their covalent radii but not across four-membered rings, and their means are over the atoms. The mean bond length averages each kind of bond's median. The formation energy is from the elements' crystals and molecules, whose runs had their own cutoff and k-meshes, with no correction. The electrons' responses are plain r²SCAN's. The spectrum is of independent electrons on a finer mesh, with the empty bands raised by HSE06's shift. Tauc's line is fitted where α is 100,000 to 400,000 per cm. The index is at 1550 nm, from that spectrum alone. The index leaves out the defects' absorption, below the Tauc gap or under 0.25 eV in r²SCAN. A nearly gapless cell's index can be a fifth from the others'.", "check_against_measurements": {"summary": "Against measurements on chalcogenide films and glasses, this method's mean error, and its root-mean-square error in a change, were: density 3% low and 4% (32 cases, and 1 with no value); Young's modulus 14% low and 20% (32 cases); index 7% high and 11% (18 cases); dielectric constant κ 4% high and 24% (8 cases, and 2 with no value); Tauc gap 22% low and 29% (27 cases). Over amorphous materials of all sorts, they were 1% high and 2% for 50 bond lengths, and 1% high and 13% for 53 coordination numbers. Between like materials the Tauc gap did no better than predicting no change. There were too few cases to judge dielectric constant κ. No formation energy or thermal conductivity was compared.", "properties": {"density": {"bar": "met", "least_change_taken_as_resolved": "10%"}, "Young's modulus": {"bar": "missed, with an error in a change of 20%, against a bar of 13% and 44% for predicting no change", "least_change_taken_as_resolved": "22%"}, "refractive index": {"bar": "missed, with an error in a change of 11%, against a bar of 3.5% and 22% for predicting no change", "least_change_taken_as_resolved": "13%"}, "mean bond length": {"bar": "missed, with an error in a change of 2.7% among films, against a bar of 2% and 22% for predicting no change", "least_change_taken_as_resolved": "4%"}, "mean coordination number": {"bar": "missed, with an error in a change of 13% (15% among films), against a bar of 10% and 69% for predicting no change", "least_change_taken_as_resolved": "17%"}}, "failed": {"Tauc gap, between like materials": "an error in a change of 29%, against a bar of 9% and 24% for predicting no change"}}, "atoms_in_the_cell": {"As": 14, "Ge": 14, "Se": 64, "Te": 5}, "density_g_per_cm3": 4.194, "youngs_modulus_gpa": 12.341, "mean_coordination": 2.433, "mean_bond_length_angstrom": 2.414, "formation_energy_ev_per_atom": -0.089, "static_dielectric_constant": 8.388, "refractive_index": 2.6, "tauc_gap_ev": 1.588, "bulk_modulus_gpa": 9.69, "shear_modulus_gpa": 4.792, "electronic_dielectric_constant": 6.449, "hse06_gap_between_levels_at_gamma_ev": 1.845, "failures": [], "structure_from_the_learned_potential": {"cubic_cell_side_angstrom": 14.507, "positions_angstrom": {"As": [[10.879, 0.22, 12.402], [7.08, 11.704, 0.193], [8.597, 13.965, 9.435], [0.842, 1.889, 4.201], [1.84, 5.289, 5.494], [14.247, 14.155, 11.517], [3.044, 11.004, 9.149], [11.959, 11.841, 1.249], [13.061, 2.65, 0.265], [10.4, 7.934, 12.007], [9.844, 2.872, 6.032], [6.195, 7.445, 3.671], [7.608, 8.062, 14.311], [3.757, 7.975, 10.948]], "Ge": [[1.789, 9.266, 1.097], [7.183, 1.486, 5.588], [4.923, 4.866, 12.006], [14.022, 13.824, 2.725], [8.939, 10.723, 8.165], [4.238, 6.736, 0.255], [2.272, 3.475, 7.101], [0.176, 8.064, 9.848], [5.011, 4.298, 5.316], [10.939, 5.446, 13.98], [13.75, 4.947, 7.811], [9.041, 8.18, 4.718], [14.404, 8.978, 13.174], [5.904, 13.023, 7.347]], "Se": [[13.364, 13.699, 0.46], [5.739, 5.048, 1.016], [4.915, 10.058, 10.318], [2.559, 1.909, 12.157], [6.604, 3.154, 4.004], [4.592, 10.833, 2.978], [13.064, 1.0, 4.088], [5.352, 0.022, 5.592], [9.688, 7.475, 6.961], [14.275, 6.976, 11.915], [13.963, 8.761, 0.967], [13.306, 13.303, 7.55], [1.795, 14.39, 3.129], [13.22, 11.695, 3.338], [3.12, 4.097, 3.843], [1.543, 1.308, 6.429], [9.318, 0.866, 4.768], [2.117, 9.837, 13.306], [5.375, 6.342, 10.188], [8.163, 8.802, 12.098], [12.084, 13.53, 10.625], [9.781, 3.795, 0.744], [2.262, 11.081, 2.572], [2.968, 5.542, 13.14], [5.441, 6.559, 5.81], [8.272, 9.944, 1.213], [11.616, 1.989, 7.383], [2.793, 7.286, 2.013], [1.155, 14.195, 9.532], [10.979, 10.469, 6.978], [7.04, 9.438, 4.783], [8.745, 13.463, 0.516], [2.34, 7.661, 8.959], [4.143, 11.485, 7.025], [11.336, 2.368, 11.493], [14.046, 4.518, 5.431], [14.41, 10.158, 6.874], [6.163, 14.062, 9.457], [4.711, 2.544, 11.458], [1.055, 4.06, 9.05], [8.339, 6.378, 3.368], [1.229, 8.505, 5.955], [0.834, 3.046, 1.078], [6.855, 5.02, 13.456], [5.285, 8.667, 13.862], [10.803, 7.792, 14.401], [8.57, 0.368, 11.677], [0.075, 8.065, 3.95], [4.599, 3.428, 7.497], [7.949, 12.173, 6.54], [10.083, 12.885, 2.355], [11.452, 2.982, 2.201], [10.923, 9.102, 3.601], [13.223, 4.994, 14.302], [12.841, 10.507, 12.354], [8.069, 8.496, 8.31], [11.265, 12.784, 6.537], [8.91, 11.717, 10.286], [7.939, 2.55, 7.559], [10.066, 5.518, 11.785], [3.036, 13.091, 10.413], [11.671, 4.056, 8.495], [5.809, 12.615, 2.079], [13.115, 7.19, 8.277]], "Te": [[13.868, 2.318, 11.751], [2.286, 1.177, 0.139], [12.308, 6.993, 4.272], [0.732, 12.502, 6.091], [13.916, 10.563, 10.001]]}}, "structure_relaxed_by_dft": {"cubic_cell_side_angstrom": 14.536, "positions_angstrom": {"As": [[10.829, 0.16, 12.415], [7.076, 11.698, 0.25], [8.598, 13.957, 9.455], [0.83, 1.859, 4.276], [1.957, 5.354, 5.506], [14.075, 14.109, 11.543], [3.057, 11.129, 9.285], [11.918, 11.783, 1.3], [13.086, 2.602, 0.155], [10.393, 7.992, 11.932], [9.96, 2.864, 6.121], [6.247, 7.37, 3.64], [7.684, 8.077, 14.351], [3.752, 8.066, 11.022]], "Ge": [[1.823, 9.278, 1.217], [7.26, 1.46, 5.592], [4.904, 4.918, 12.07], [13.937, 13.841, 2.819], [8.952, 10.71, 8.039], [4.298, 6.774, 0.334], [2.352, 3.534, 7.131], [0.216, 8.163, 9.891], [5.076, 4.242, 5.305], [10.95, 5.37, 13.786], [13.877, 5.049, 7.838], [9.161, 8.131, 4.646], [14.52, 9.047, 13.267], [5.885, 13.046, 7.348]], "Se": [[13.322, 13.632, 0.538], [5.775, 5.038, 1.032], [4.928, 10.157, 10.455], [2.323, 2.272, 12.156], [6.689, 3.132, 4.001], [4.578, 10.816, 3.172], [13.059, 1.049, 4.183], [5.393, 0.039, 5.578], [9.942, 7.55, 6.872], [14.429, 7.063, 11.952], [14.037, 8.734, 1.024], [13.281, 13.369, 7.662], [1.705, 14.338, 3.246], [13.101, 11.729, 3.477], [3.16, 4.041, 3.856], [1.529, 1.361, 6.555], [9.422, 0.902, 4.773], [2.21, 9.903, 13.483], [5.363, 6.411, 10.264], [8.157, 8.866, 12.135], [11.888, 13.364, 10.68], [9.799, 3.71, 0.528], [2.252, 11.074, 2.727], [2.985, 5.641, 13.242], [5.525, 6.499, 5.801], [8.373, 9.967, 1.19], [11.733, 2.015, 7.522], [2.839, 7.29, 2.104], [1.098, 14.246, 9.634], [10.988, 10.614, 6.816], [7.137, 9.352, 4.756], [8.689, 13.502, 0.614], [2.392, 7.892, 8.973], [4.069, 11.56, 7.125], [11.213, 2.334, 11.462], [14.183, 4.58, 5.461], [14.339, 10.116, 6.963], [6.151, 14.046, 9.473], [4.579, 2.611, 11.522], [1.232, 4.329, 9.079], [8.392, 6.326, 3.313], [1.277, 8.573, 6.034], [0.734, 3.023, 1.18], [6.878, 5.083, 13.486], [5.346, 8.698, 13.951], [10.875, 7.714, 14.295], [8.505, 0.142, 11.766], [0.133, 8.136, 4.002], [4.684, 3.431, 7.525], [7.887, 12.155, 6.461], [10.059, 12.881, 2.408], [11.505, 2.972, 2.001], [11.002, 8.952, 3.385], [13.238, 4.885, 13.969], [12.942, 10.559, 12.468], [8.238, 8.44, 8.227], [11.208, 12.989, 6.663], [8.897, 11.655, 10.18], [8.008, 2.502, 7.584], [10.011, 5.572, 11.626], [3.058, 13.264, 10.48], [11.811, 4.129, 8.544], [5.837, 12.524, 2.213], [13.161, 7.259, 8.36]], "Te": [[13.731, 2.133, 11.077], [2.089, 1.252, 14.525], [12.443, 6.945, 4.237], [0.486, 12.445, 6.028], [13.915, 10.62, 10.054]]}}, "run_times": ["melt and quench on a learned NEP in LAMMPS, and an anneal on PET-MAD-S 1.6, 6 runs (97 to 103 atoms): 938 to 1,244 s each on 4 vCPUs (AMD EPYC).", "r²SCAN+rVV10 relaxation in VASP, 6 runs (97 to 103 atoms): 476 to 2,298 s each on 16 vCPUs (AMD EPYC).", "r²SCAN response to a field in VASP, 3 runs (97 to 103 atoms): 2,195 to 3,531 s each on 16 vCPUs (AMD EPYC).", "r²SCAN+rVV10 force constants in VASP, 3 runs (97 to 103 atoms): 457 to 668 s each on 16 vCPUs (AMD EPYC).", "r²SCAN+rVV10 elastic constants in VASP, 5 runs (97 to 103 atoms): 773 to 1,505 s each on 16 vCPUs (AMD EPYC, Intel Xeon).", "HSE06 levels in VASP, 4 runs (97 to 103 atoms): 160 to 1,700 s each on 16 vCPUs (AMD EPYC).", "r²SCAN optical spectrum in VASP, 4 runs (97 to 103 atoms): 467 to 1,348 s each on 16 vCPUs (AMD EPYC, Intel Xeon).", "r²SCAN response to a field in VASP, with no result: 141 s on 16 vCPUs (AMD EPYC).", "r²SCAN+rVV10 elastic constants in VASP, with no result: 1,362 s on 16 vCPUs (AMD EPYC)."]}